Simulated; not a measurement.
{"formula": "MgMn4S8", "space_group": "R-3m", "property": "plasma frequency and Fermi velocity", "method": {"name": "r²SCAN", "program": "The DFT code and BoltzTraP2 26.3.1", "known_error": "In our tests on 28 metals, its plasma frequencies missed the measured ones by 13% in the median and were mostly too high, most of all in the magnets Fe and FeSn, at 1.7 and 2.6 times the measured."}, "notes": ["BoltzTraP2 interpolated the bands from 111 irreducible k-points. The sums over the Fermi surface are at 300 K, without spin–orbit coupling. The plasma frequency is Drude's, unscreened. All electrons are taken to have one mean free path λ, which isn't calculated. Correlations that make electrons heavier are left out.", "These are the figures of the magnetic order that is given, and can change much with that order.", "The remaining notes are on the crystal's structure and ground state.", "Without a U, r²SCAN can turn an insulating sulfide or selenide with moments into a metal, as r²SCAN did GaV₄S₈ in our tests, though most such metals had no gap in HSE06 either.", "r²SCAN can give a metal moments that are too large, or that the real one lacks, and can choose the wrong order."], "caution": "The crystal's structure or ground state is in some doubt; see the notes after the results.", "structure": {"cell": {"a": 6.914, "c": 18.145}, "sites": [["Mg", "3a", 0, 0, 0], ["Mn", "3b", 0, 0, 0.5], ["Mn", "9d", 0.5, 0, 0.5], ["S", "6c", 0, 0, 0.2376], ["S", "18h", 0.1597, 0.8403, 0.0933]], "relaxed_in": "r²SCAN", "starting_structure": "a calculated one from the Materials Project"}, "values": {"plasma_frequency_eV": 1.59, "rms_fermi_velocity_1e5_m_per_s": 2.84, "resistivity_times_mean_free_path_1e-16_ohm_m2": 56.6, "lowest_plasma_frequency_eV": 1.05, "highest_plasma_frequency_eV": 1.8, "resistivity_times_mean_free_path_along_best_axis_1e-16_ohm_m2": 45.0, "resistivity_times_mean_free_path_along_worst_axis_1e-16_ohm_m2": 116, "spin_polarisation_of_current_percent": 7}, "ground_state": {"method": "r²SCAN", "program": "dft", "energy_above_hull_meV_per_atom": 32, "magnetic_order": "ferrimagnetic", "kind_of_order_is_decided_in_this_method": false}, "notes_on_the_results": {"notes": ["The plasma frequency is 1.80 eV in the ab plane and 1.05 along c, with a root mean square of 1.59.", "The resistivity times λ is 45.0 × 10⁻¹⁶ Ω m² in the ab plane and 116 along c, with a harmonic mean of 56.6.", "The mean plasma frequency is 1.17 eV for the majority spin and 1.08 eV for the minority spin, which add in squares. In these sums the two spins have 0.12 and 0.11 states per eV and atom, with root-mean-square velocities of 2.86 and 2.81 × 10⁵ m/s. With one relaxation time, the current's spin polarisation is 7%, in favour of the majority spin.", "The remaining notes are on the crystal's structure and ground state.", "The magnetic order is undecided, since the lowest states are too close to rank with confidence.", "The Mn ions lie on a symmetry axis and, by a rough count from the net moment, may have their d level partly filled, and no run started from a Jahn–Teller distortion that alternates from ion to ion. So r²SCAN could have missed a gap that needs such a distortion, or an order of the orbitals or charges."]}, "run_times": {"this_property": ["r²SCAN single point with band energies, 3 runs (13 atoms, 392 k-points, spin-polarised): from 18 s (bands at 44 k-points) to 44 s (bands at 320 k-points) on 16 vCPUs (AMD EPYC), summing to 85 s.", "BoltzTraP2, band interpolation and Boltzmann transport, 2 runs (13 atoms): 3 s (7 bands, 44 irreducible k-points) and 3 s (8 bands, 111 irreducible k-points) on 4 vCPUs (AMD EPYC).", "Together these used 23 vCPU-minutes."]}}